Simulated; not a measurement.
{"formula": "Sr2MgAg3As4", "space_group": "P-4m2", "property": "relaxed structure and formation energy", "method": {"name": "r²SCAN", "program": "dft", "known_error": "On compounds other than oxides and halides in our tests, it missed measured formation enthalpies by 0.06 eV per atom and volumes by 1.6% on average. Its competing phases and elements may have used any of our builds. Put on one zero, their energies agreed within 0.13 meV per atom in nine of ten, but about one magnetic run in fifty ended in another state."}, "notes": ["A learned potential took the relaxation's first steps, and DFT finished it. No distortion of lower symmetry was looked for, except any that an order of spins or orbitals brings, so the crystal may be unstable against one.", "The hull is built from a list of measured and predicted phases of these elements, in the same method. Most of those were relaxed by a learned potential and then loosely by DFT, which in a few left the potential's cell as it was.", "In our tests the cohesive energies of 22 transition metals missed by 0.4 eV per atom on average, and a compound carries its elements' errors in proportion.", "The states at the Fermi level are averaged over about 0.1 eV.", "A label such as Ag1 counts that element's sites, in the structure's order.", "Our list of phases has no other structure of this formula, so none was compared."], "structure": {"cell": {"a": 4.503, "c": 11.139}, "sites": [["Sr", "2g", 0, 0.5, 0.2642], ["Mg", "1a", 0, 0, 0], ["Ag", "1b", 0.5, 0.5, 0], ["Ag", "2g", 0, 0.5, 0.6303], ["As", "1c", 0.5, 0.5, 0.5], ["As", "1d", 0, 0, 0.5], ["As", "2g", 0, 0.5, 0.8614]], "relaxed_in": "r²SCAN", "before_relaxation": {"source": "a calculated one from the Alexandria database", "space_group": "P-4m2", "cell": {"a": 4.524, "c": 11.282}, "sites": [["Sr", "2g", 0, 0.5, 0.2624], ["Mg", "1a", 0, 0, 0], ["Ag", "1b", 0.5, 0.5, 0], ["Ag", "2g", 0, 0.5, 0.6317], ["As", "1c", 0.5, 0.5, 0.5], ["As", "1d", 0, 0, 0.5], ["As", "2g", 0, 0.5, 0.8611]]}}, "values": {"formation_energy_eV_per_atom": -0.635, "energy_above_hull_meV_per_atom": 82, "cohesive_energy_eV_per_atom": 3.17, "band_gap_eV": 0.0, "states_at_fermi_level_per_eV_per_atom": 0.13, "unenhanced_sommerfeld_coefficient_mJ_per_K2_per_mol_of_atoms": 0.31, "density_g_per_cm3": 6.05, "volume_Å3_per_atom": 22.58, "magnetic_order": "none", "dimensions_of_bonding": 3, "is_polar": false, "nearest_neighbours_Å": {"Ag–As": 2.57, "Mg–As": 2.73, "Sr–Ag": 3.39}, "neighbours": {"Sr": "6 Ag (4 at 3.39 and 2 at 3.71 Å), 8 As (4 at 3.46 and 4 at 3.48 Å) and 2 Mg at 3.71 Å", "Mg": "4 As at 2.73 Å, 4 Ag at 3.18 Å and 4 Sr at 3.71 Å [MgAs₄ tetrahedron]", "Ag1": "4 As at 2.73 Å, 4 Mg at 3.18 Å and 4 Sr at 3.71 Å [AgAs₄ tetrahedron]", "Ag2": "5 As (1 at 2.57 and 4 at 2.68 Å) and 4 Sr at 3.39 Å", "As1 and As2": "4 Ag at 2.68 Å and 4 Sr at 3.46 Å", "As3": "3 Ag (1 at 2.57 and 2 at 2.73 Å), 2 Mg at 2.73 Å and 4 Sr at 3.48 Å"}, "lowest_mixture_of_other_formulas": [{"formula": "SrAs3", "space_group": "C2/m", "share_of_atoms": 0.3, "formation_energy_eV_per_atom": -0.731, "structure_is_from": "the Materials Project"}, {"formula": "SrMg2As2", "space_group": "P-3m1", "share_of_atoms": 0.25, "formation_energy_eV_per_atom": -1.161, "structure_is_from": "the Materials Project"}, {"formula": "SrAgAs", "space_group": "P6_3/mmc", "share_of_atoms": 0.225, "formation_energy_eV_per_atom": -0.923, "structure_is_from": "the Materials Project"}, {"formula": "Ag", "share_of_atoms": 0.225}], "energy_above_that_mixture_meV_per_atom": 82}, "notes_on_the_results": {"notes": ["Through its 8 As, Sr shares faces with 4 Sr and 5 Ag, edges with 4 Sr, 2 Mg and 2 Ag, and corners with 4 Sr, 4 Mg and 8 Ag. Through its 4 As, Mg shares edges with 4 Sr and 4 Ag, and corners with 8 Sr, 4 Mg (Mg–As–Mg 111°) and 4 Ag. Through its 4 As, Ag1 shares edges with 4 Sr and 4 Mg, and corners with 8 Sr and 8 Ag (Ag–As–Ag 111 to 124°). Through its 5 As, Ag2 shares faces with 5 Sr, edges with 4 Ag, and corners with 4 Sr, 2 Mg and 6 Ag (Ag–As–Ag 114 to 124°).", "The formation energy is relative to fcc Sr (ferromagnetic in r²SCAN, unlike the real metal; the moments lower that metal by about 8 meV per Sr atom), hcp Mg, fcc Ag and black As (not its usual form).", "No lower state came from starting with parallel spins."]}, "run_times": {"relaxation_and_ground_state": ["The learned potential PET-MAD, first guess at the structure, which DFT may not use (10 atoms): 14 s on 4 vCPUs (AMD EPYC).", "r²SCAN single point, 5 runs (10 atoms): from 12 s (36 k-points, spin-polarised) to 31 s (384 k-points) on 4 vCPUs (AMD EPYC), summing to 1.7 min.", "r²SCAN relaxation (10 atoms, 196 k-points, 4 steps): 10 s on 16 vCPUs (AMD EPYC).", "r²SCAN single point with band energies (10 atoms, 196 k-points, bands at 121 k-points): 15 s on 16 vCPUs (AMD EPYC).", "Together these used 15 vCPU-minutes."]}}